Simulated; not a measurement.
{"formula": "Rb2LaNb2O7", "space_group": "Cmcm", "property": "electric field gradients and quadrupole couplings", "method": {"name": "r²SCAN", "program": "dft", "known_error": "In our tests on 74 crystals, 83 quadrupole couplings of various elements lay typically 10% from the measured ones, and within 25% four times in five, though small ones can be far off."}, "notes": ["The gradients are for atoms at rest. Vzz is the tensor's principal value of largest size. A coupling is the size of eQVzz/h, for the isotope's tabulated quadrupole moment Q (Stone, IAEA, INDC(NDS)-0833, 2021). A site's number counts its element's sites in the structure's order."], "caution": "Some of these results are doubtful; see the notes after them.", "values": {"sites": {"Rb": {"Vzz_1e21_V_per_m2": 2.56, "asymmetry": 0.22, "isotope": "87Rb", "quadrupole_coupling_size_MHz": 8.25, "highest_NQR_line_MHz": 4.16}, "La": {"Vzz_1e21_V_per_m2": -7.14, "asymmetry": 0.27, "isotope": "139La", "quadrupole_coupling_size_MHz": 35.5, "highest_NQR_line_MHz": 7.56}, "Nb": {"Vzz_1e21_V_per_m2": -4.02, "asymmetry": 0.19, "Vzz_axis": "along a (towards a neighbouring O)", "isotope": "93Nb", "quadrupole_coupling_size_MHz": 31.1, "highest_NQR_line_MHz": 5.16}, "O1": {"Vzz_1e21_V_per_m2": 0.63, "asymmetry": 0.5, "isotope": "17O", "quadrupole_coupling_size_MHz": 0.39, "highest_NQR_line_MHz": 0.112}, "O2": {"Vzz_1e21_V_per_m2": -2.23, "asymmetry": 0.6, "isotope": "17O", "quadrupole_coupling_size_MHz": 1.38, "highest_NQR_line_MHz": 0.39}, "O3": {"Vzz_1e21_V_per_m2": 1.55, "asymmetry": 0.95, "isotope": "17O", "quadrupole_coupling_size_MHz": 0.962, "highest_NQR_line_MHz": 0.256}, "O4": {"Vzz_1e21_V_per_m2": -3.17, "asymmetry": 0.04, "isotope": "17O", "quadrupole_coupling_size_MHz": 1.96, "highest_NQR_line_MHz": 0.588}}}, "structure": {"cell": {"a": 22.422, "b": 5.706, "c": 5.691}, "sites": [["Rb", "8g", 0.1919, 0.2347, 0.25], ["La", "4c", 0, 0.2392, 0.25], ["Nb", "8g", 0.0935, 0.7487, 0.25], ["O", "4c", 0, 0.802, 0.25], ["O", "8e", 0.0878, 0, 0], ["O", "8e", 0.4271, 0, 0], ["O", "8g", 0.1754, 0.7242, 0.25]], "relaxed_in": "r²SCAN", "starting_structure": "a calculated one from the Materials Project"}, "ground_state": {"method": "r²SCAN", "program": "dft", "energy_above_hull_meV_per_atom": 0, "magnetic_order": "none"}, "notes_on_the_results": {"notes": ["By Löwdin's projections, Nb's d orbitals hold 3.25 electrons, and dxy + dx²−y² − (dxz + dyz)/2 − dz² is +0.22, with z along the axis of Vzz. These counts move charge from anions to cations, so they compare only between sites with like neighbours, and to about 0.03 electron. A positive imbalance makes Vzz more positive, but uneven p orbitals, which aren't counted, often outweigh it.", "At Rb, La, O1, O2, O3 and O4, a coarser mesh of k-points may change the gradient by up to a quarter, or by 0.04 × 10²¹ V/m² where it is small.", "Where the asymmetry is near 1, Vzz's sign and axis say little.", "The remaining notes are on the crystal's structure and ground state.", "The ground state's Fermi level lies about 1.3 eV above a gap of about 2.6 eV, with 2 electrons between them for every 24 atoms."]}, "run_times": {"this_property": ["r²SCAN single point with electric field gradients, 2 runs (24 atoms): 19 s (280 k-points) and 32 s (512 k-points) on 16 vCPUs (AMD EPYC).", "r²SCAN single point (24 atoms, 280 k-points): 26 s on 16 vCPUs (AMD EPYC).", "Together these used 21 vCPU-minutes."]}}